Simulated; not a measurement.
{"formula": "La2Pt4CuSb3", "space_group": "P-4m2", "property": "electric field gradients and quadrupole couplings", "method": {"name": "r²SCAN", "program": "dft", "known_error": "These runs use's own PAW data, which differ from the ground state's."}, "notes": ["The gradients are for atoms at rest. Vzz is the tensor's principal value of largest size. A coupling is the size of eQVzz/h, for the isotope's tabulated quadrupole moment Q (Stone, IAEA, INDC(NDS)-0833, 2021). A site's number counts its element's sites in the structure's order.", "Spin–orbit coupling is left out, which can move the gradients at and beside Pt and Sb. In our tests it moved some heavy elements' by next to nothing, and Bi's in Bi₂Se₃ by over half."], "caution": "Some of these results are doubtful; see the notes after them.", "structure": {"cell": {"a": 4.586, "c": 10.332}, "sites": [["La", "2g", 0, 0.5, 0.2491], ["Pt", "1a", 0, 0, 0], ["Pt", "1b", 0.5, 0.5, 0], ["Pt", "2g", 0, 0.5, 0.6169], ["Cu", "1c", 0.5, 0.5, 0.5], ["Sb", "1d", 0, 0, 0.5], ["Sb", "2g", 0, 0.5, 0.8671]], "relaxed_in": "r²SCAN", "starting_structure": "a calculated one from the Alexandria database"}, "values": {"sites": {"La": {"Vzz_1e21_V_per_m2": -1.27, "asymmetry": 0.21, "isotope": "139La", "quadrupole_coupling_size_MHz": 6.3, "highest_NQR_line_MHz": 1.34}, "Pt1": {"Vzz_1e21_V_per_m2": -5.4, "asymmetry": 0.0, "Vzz_axis": "along c"}, "Pt2": {"Vzz_1e21_V_per_m2": -5.73, "asymmetry": 0.0, "Vzz_axis": "along c"}, "Pt3": {"Vzz_1e21_V_per_m2": 13.2, "asymmetry": 0.19, "Vzz_axis": "at right angles to c"}, "Cu": {"Vzz_1e21_V_per_m2": 2.24, "asymmetry": 0.0, "isotope": "63Cu", "quadrupole_coupling_size_MHz": 11.9, "highest_NQR_line_MHz": 5.95}, "Sb1": {"Vzz_1e21_V_per_m2": -2.63, "asymmetry": 0.0, "isotope": "121Sb", "quadrupole_coupling_size_MHz": 34.5, "highest_NQR_line_MHz": 10.3}, "Sb2": {"Vzz_1e21_V_per_m2": -3.32, "asymmetry": 0.07, "isotope": "121Sb", "quadrupole_coupling_size_MHz": 43.6, "highest_NQR_line_MHz": 13.1}}}, "ground_state": {"method": "r²SCAN", "program": "dft", "energy_above_hull_meV_per_atom": 21, "magnetic_order": "none"}, "notes_on_the_results": {"notes": ["By Löwdin's projections in the DFT code, Pt1's d orbitals hold 9.14 electrons, and dxy + dx²−y² − (dxz + dyz)/2 − dz² is +0.08, with z along the axis of Vzz; Pt2's d orbitals hold 9.14 electrons, and dxy + dx²−y² − (dxz + dyz)/2 − dz² is +0.04, with z along the axis of Vzz; Pt3's d orbitals hold 9.13 electrons, and dxy + dx²−y² − (dxz + dyz)/2 − dz² is −0.09, with z along the axis of Vzz. These counts move charge from anions to cations, so they compare only between sites with like neighbours, and to about 0.03 electron. A positive imbalance makes Vzz more positive, but uneven p orbitals, which aren't counted, often outweigh it.", "The gradient at Pt1, Pt2 and Pt3 is what is left of large parts that cancel.", "At La, Cu, Sb1 and Sb2, a coarser mesh of k-points may change the gradient by up to a quarter, or by 0.04 × 10²¹ V/m² where it is small.", "We haven't compared a gradient at Pt1, Pt2 and Pt3 with measurement, so the known error doesn't cover it."]}, "run_times": {"this_property": ["r²SCAN single point with electric field gradients (10 atoms, 1,800 k-points): 3.5 min on 4 vCPUs (Intel Xeon).", "r²SCAN single point with electric field gradients on a coarser k-mesh as a check (10 atoms, 968 k-points): 83 s on 4 vCPUs (Intel Xeon).", "r²SCAN single point (10 atoms, 384 k-points): 46 s on 4 vCPUs (AMD EPYC).", "Together these used 23 vCPU-minutes."]}}